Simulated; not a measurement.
{"formula": "Tl5BiSe4", "space_group": "C2/m", "property": "refractive index and optical absorption", "method": {"name": "r²SCAN+rVV10 by independent particles, moved to HSE06's gap, without excitons, local fields, phonons or spin–orbit coupling", "program": "dft", "known_error": "In our tests on 54 crystals with direct gaps over 1.2 eV, it missed the refractive index measured below the gap by 3% on average, while Abbe numbers were about a quarter too high, and absorption near the edge was often only half the measured."}, "notes": ["If p, d or f levels of Tl and Bi form a band edge, spin–orbit coupling mixes them, which can brighten a weak or forbidden transition, though not one that parity forbids, and can shrink the spread between polarisations.", "The onsets share the error of HSE06's gap. In our tests on 56 compounds of Tl, Pb or Bi, HSE06 without spin–orbit coupling missed the measured gap by 0.5 eV on average, and was usually too wide.", "Coordinates of k are in the reciprocal axes of the conventional cell.", "The remaining notes are on the crystal's structure and ground state.", "The ground state's two gaps alone don't show whether spin–orbit coupling has inverted the bands.", "Without spin–orbit coupling, the gap in r²SCAN+rVV10 of a compound of Pb, Bi or Po can be far wider than the real one, as it is in PbTe and Bi₂Te₃.", "With spin–orbit coupling a gap in r²SCAN+rVV10 is usually too narrow, unless the bands are inverted, so it needn't be nearer the real one than the gap without."], "caution": "Some of these results are doubtful; see the notes after them.", "structure": {"cell": {"a": 18.569, "b": 4.309, "c": 8.427, "beta": 114.9}, "sites": [["Tl", "2a", 0, 0, 0], ["Tl", "4i", 0.2918, 0, 0.1843], ["Tl", "4i", 0.3502, 0, 0.7215], ["Bi", "2c", 0, 0, 0.5], ["Se", "4i", 0.1632, 0, 0.5349], ["Se", "4i", 0.4589, 0, 0.2349]], "relaxed_in": "r²SCAN+rVV10", "starting_structure": "a calculated one from the Alexandria database"}, "values": {"refractive_index_at_long_wavelengths": 3.74, "electronic_permittivity": 14.0, "refractive_index_at_589_nm": 4.93, "refractive_index_at_589_nm_by_polarisation": {"nearly perpendicular to the bc plane": 4.74, "at 8° from c": 4.97, "along b": 5.1}, "birefringence_at_long_wavelengths": 0.033, "birefringence_at_589_nm": 0.363, "abbe_number": null, "onset_of_direct_absorption_at_1_per_μm_eV": 1.03, "onset_above_band_gap_eV": 0.44, "onset_of_direct_absorption_at_10_per_μm_eV": 1.8, "direct_absorption_at_589_nm_per_μm": 25, "efficiency_of_an_ideal_solar_cell_0.5_μm_thick_by_direct_absorption_percent": 12.8}, "ground_state": {"method": "r²SCAN+rVV10", "program": "dft", "energy_above_hull_meV_per_atom": 26, "magnetic_order": "none"}, "notes_on_the_results": {"notes": ["Every transition is moved up by 0.19 eV, which makes the least direct gap 0.96 eV, as in HSE06. The band gap in HSE06 is 0.59 eV, and without phonons nothing is absorbed between the two.", "The transition across r²SCAN+rVV10's least direct gap, at the zone-boundary point k = (0.5, 0.5, 0), is weak: its Kane energy 2|p|²/m is 0.62 eV, as a mean over polarisations. The first transition at that point whose mean Kane energy is 1 eV or more lies 0.60 eV higher.", "Some polarisation reaches 1 per μm at 1.00 eV, and at 1.25 eV all of them do, a spread of 0.26 eV. The first polarisation lies at 56° from a and the last along b, 90° apart. In between, the strongest absorption falls back to 1.9 per μm, at 1.25 eV.", "Up to 8 eV, the mean ε₂, smoothed by 0.1 eV, has a peak of 26 at 2.9 eV.", "Light of 589 nm lies above the direct gap, so the index there is the real part of a complex one, which we haven't tested and which can change fast with the wavelength. The mean index rises by 0.3569 from 656 to 486 nm, for an Abbe number of 11.0, which doesn't count, since the crystal absorbs at or near those wavelengths.", "Sunlight (AM1.5G) offers 62.5 mA/cm² above the band gap of 0.59 eV, of which a film 500 nm thick on a mirror, with no reflection at its front, absorbs 43.9 by direct transitions. With only the radiative loss of a perfect absorber with that gap, a film's efficiency would be 12.8%. With so indirect a gap a real film also absorbs with a phonon's help, as silicon does, and could be far more efficient.", "Spin–orbit coupling, which is left out, narrows the least direct gap by 0.28 eV, and may move the onsets by as much. A solar cell's efficiency could be far from this one.", "Spin–orbit coupling may invert these bands, which would make this spectrum's edge false."]}, "run_times": {"this_property": ["HSE06 single point with band energies (10 atoms, 80 k-points, bands at 8 k-points): 18 s on 32 vCPUs (AMD EPYC).", "r²SCAN+rVV10 single point with independent-particle optics (10 atoms, 135 k-points, 126 bands, k·p interpolation between the k-points): 17 s on 16 vCPUs (AMD EPYC).", "r²SCAN+rVV10 single point with independent-particle optics (10 atoms, 135 k-points, 1 k-point for the optics, 17 empty bands): 10 s on 16 vCPUs (AMD EPYC).", "Together these used 17 vCPU-minutes."]}}